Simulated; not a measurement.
{"formula": "La4Cu4O4SeS3", "space_group": "P4mm", "property": "elastic stiffness", "method": {"name": "r²SCAN, from the stresses under strains of about 1% with the atoms relaxed, at 0 K", "program": "dft", "known_error": "In our tests of r²SCAN on semiconductors and insulators without moments, the bulk modulus was typically 6% from the measured one (167 crystals), and the shear modulus 4%, mostly too high (57)."}, "notes": ["The constants are the independent ones, in Voigt's notation, with x along a and y in the plane of a and b.", "The first three moduli are a polycrystal's, as Hill's means of Reuss's and Voigt's bounds, and they give the sound speeds and the Debye temperature. The hydrostatic bulk modulus is a single crystal's, in the limit of zero pressure. The minimum conductivity is Cahill's estimate of what vibrations alone would carry in the same solid fully disordered, at high temperature, and isn't the crystal's.", "An elastically stable crystal can still have unstable vibrations.", "The remaining notes are on the crystal's structure and ground state.", "r²SCAN binds monovalent Cu in oxides too weakly against divalent Cu and the metal, by about 0.1 eV for each Cu atom in our test against measurement. So it makes Cu₂O unstable against CuO and Cu, though the real one is stable.", "r²SCAN puts Cu's and Ag's filled d levels too high, so such a compound's gap is typically 0.6 to 1.1 eV too narrow, and can close."], "values": {"bulk_modulus_GPa": 87.7, "shear_modulus_GPa": 42.5, "young_modulus_GPa": 110, "poisson_ratio": 0.29, "elastically_stable": true, "elastic_constants_GPa": {"C11": 158, "C12": 67.5, "C13": 60.2, "C33": 111, "C44": 37.5, "C66": 64.1}, "density_g_per_cm3": 6.32, "hydrostatic_bulk_modulus_GPa": 86.1, "bulk_modulus_bounds_GPa": [86.1, 89.2], "shear_modulus_bounds_GPa": [41.3, 43.8], "universal_anisotropy_index": 0.34, "bulk_over_shear_modulus": 2.06, "young_moduli_along_x_y_z_GPa": [116, 116, 79.0], "linear_compressibilities_along_x_y_z_per_TPa": [2.86, 2.86, 5.9], "longitudinal_sound_speed_km_per_s": 4.78, "transverse_sound_speed_km_per_s": 2.59, "mean_sound_speed_km_per_s": 2.89, "debye_temperature_K": 334, "minimum_lattice_thermal_conductivity_W_per_m_K": 0.83}, "structure": {"cell": {"a": 5.662, "c": 8.597}, "sites": [["La", "1a", 0, 0, -0.0023], ["La", "1b", 0.5, 0.5, 0], ["La", "2c", 0.5, 0, 0.2916], ["Cu", "4d", 0.263, 0.263, 0.6541], ["O", "4d", 0.2499, 0.2499, 0.1451], ["Se", "1a", 0, 0, 0.4892], ["S", "1b", 0.5, 0.5, 0.4838], ["S", "2c", 0.5, 0, 0.8068]], "relaxed_in": "r²SCAN", "starting_structure": "a calculated one from the Materials Project"}, "ground_state": {"method": "r²SCAN", "program": "dft", "energy_above_hull_meV_per_atom": 1, "magnetic_order": "none"}, "run_times": {"this_property": ["r²SCAN relaxation in a fixed cell for the elastic constants, 4 runs (16 atoms, 64 k-points): from 19 s (4 steps) to 36 s (5 steps) on 16 vCPUs (AMD EPYC), summing to 1.8 min.", "r²SCAN relaxation in a fixed cell for the elastic constants (16 atoms, 64 k-points, 2 steps): 33 s on 4 vCPUs (AMD EPYC).", "Together these used 32 vCPU-minutes."]}}